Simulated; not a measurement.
{"material": "amorphous Ge₆S₅₇Se₃₇", "nominal_atomic_percent": {"Ge": 6.0, "S": 57.0, "Se": 37.0}, "how_its_cells_were_made": "A learned potential (a NEP) cooled 6 melts of about 100 atoms (starting temperature 1200 K) at 0.7 K/ps, under 0.3 GPa, and another, PET-MAD, annealed them. VASP, in r²SCAN+rVV10 without spin, then relaxed each glass's atoms and volume at 0 K. The melts were cooled under a load, which was chosen to bring six trial glasses near their measured densities. So fast a quench leaves more disorder than a real glass has, and the composition may really crystallise or unmix.", "cell": "Number 2 of 6. One cell's values scatter about the glass's.", "atoms_in_the_cell": {"Ge": 6, "S": 57, "Se": 37}, "structure": {"method": "A learned potential's quench, last relaxed in r²SCAN+rVV10 by our DFT code.", "cubic_cell_side_angstrom": 14.251, "positions_angstrom": {"Ge": [[4.82, 8.82, 2.1], [12.17, 12.8, 2.71], [13.74, 7.56, 14.05], [0.82, 12.57, 4.86], [12.49, 10.02, 0.52], [10.2, 7.26, 14.23]], "S": [[9.12, 0.74, 4.9], [11.45, 5.47, 9.39], [8.61, 3.83, 10.26], [8.06, 3.82, 5.02], [6.46, 0.5, 8.67], [7.82, 10.15, 11.96], [8.47, 8.95, 6.82], [5.81, 11.8, 6.05], [9.37, 7.22, 12.13], [11.2, 5.25, 5.07], [6.84, 3.06, 11.05], [8.93, 5.67, 1.0], [11.9, 13.34, 11.4], [4.48, 11.01, 13.8], [12.03, 3.89, 8.09], [8.54, 10.65, 7.96], [11.02, 7.12, 8.33], [7.77, 6.56, 2.47], [14.2, 6.9, 5.45], [13.93, 8.76, 1.7], [1.71, 2.21, 10.77], [1.12, 4.09, 7.51], [5.35, 7.91, 12.58], [2.96, 5.37, 5.19], [8.17, 13.9, 7.98], [0.03, 6.94, 7.52], [6.29, 1.2, 3.27], [3.34, 7.06, 8.2], [13.61, 4.04, 3.04], [2.7, 4.07, 3.5], [5.75, 6.02, 12.08], [1.25, 2.07, 0.87], [13.27, 3.81, 12.44], [10.09, 2.67, 11.06], [12.79, 12.22, 0.61], [1.44, 1.46, 5.54], [9.54, 12.91, 4.79], [11.24, 8.67, 4.73], [4.93, 1.89, 1.92], [9.53, 9.12, 11.43], [0.43, 14.1, 6.46], [1.08, 4.82, 2.47], [5.02, 9.0, 4.33], [9.91, 12.61, 2.82], [12.09, 6.07, 0.11], [4.35, 6.78, 1.38], [3.01, 7.1, 10.23], [2.89, 10.89, 7.52], [13.85, 3.3, 8.77], [6.06, 11.54, 0.68], [9.72, 13.93, 14.04], [3.73, 12.98, 2.55], [6.2, 10.79, 4.35], [6.65, 6.23, 8.52], [2.28, 2.46, 7.11], [8.65, 1.41, 13.85], [13.03, 9.26, 12.75]], "Se": [[4.24, 14.23, 0.88], [1.57, 13.66, 2.88], [9.58, 1.08, 7.0], [14.11, 1.74, 11.76], [3.07, 9.99, 0.98], [9.18, 9.48, 4.78], [6.92, 9.53, 1.24], [12.89, 8.44, 8.26], [0.14, 5.39, 11.52], [10.22, 9.42, 0.99], [0.66, 12.26, 10.05], [5.32, 7.87, 7.74], [3.84, 13.76, 11.38], [10.54, 10.74, 8.99], [6.91, 0.89, 10.81], [11.92, 12.32, 7.98], [12.92, 0.71, 3.35], [13.05, 11.4, 4.39], [2.05, 7.3, 4.78], [3.38, 1.7, 12.13], [9.87, 12.8, 12.15], [11.65, 14.21, 9.41], [5.41, 1.16, 5.32], [11.13, 6.85, 3.53], [6.08, 4.68, 5.45], [3.79, 5.26, 11.12], [1.4, 6.39, 13.29], [9.33, 5.29, 6.17], [10.12, 2.97, 13.24], [5.78, 4.36, 7.78], [4.27, 13.43, 5.78], [1.94, 12.53, 11.99], [1.49, 10.27, 9.11], [1.9, 10.55, 5.58], [13.53, 2.16, 1.37], [6.13, 9.23, 10.9], [5.88, 5.48, 2.39]]}}, "density": {"method": "The volume that VASP's r²SCAN+rVV10 gave after the learned potential's quench.", "known_error": "It was about 4% under the measured density in 32 chalcogenide glasses and films.", "g_per_cm3": 2.97}, "thermal_conductivity": {"method": "Calculated by the harmonic theory of Allen and Feldman, in r²SCAN+rVV10 without spin, by our plane-wave PAW DFT code. That relaxed the cell's atoms again at its volume, to 0.003 eV/Å, and found its force constants by perturbation theory, at 300 eV and Γ. They were interpolated to 4×4×4 wavevectors, with the long-ranged forces of the Born charges. A mode's diffusivity sums its couplings to the others by the heat flux, and we gave that sum's delta function a Gaussian's standard deviation of 0.5 meV, which is four spacings of the lower half of the modes. The modes have Bose–Einstein statistics, and the structure is frozen at every temperature. Anharmonicity, the long free paths of sound waves, any electrons' heat and a film's interfaces are left out.", "known_error": "It usually reads low, and it failed its check on changes. For about 35 chalcogenide glasses and films at room temperature, it gave a median of about 0.75 of the measured value, and 0.6 to 1.15 for eight in ten. Most bulk selenides read about 0.7, as did Ge₂Sb₂Te₅, the best-measured film, while one laboratory's films and two Te-rich glasses mostly read high. It followed the changes among bulk Ge–Ga–Se glasses, but among like tellurides it did worse than assuming none. Other temperatures are unchecked, and many such glasses soften or crystallise below 600 K.", "cautions": ["Some of these results are doubtful; see the notes after them."], "at_300_k_w_per_m_k": 0.125, "along_x_y_and_z_at_300_k_w_per_m_k": [0.118, 0.134, 0.125], "by_temperature_w_per_m_k": {"100 K": 0.115, "150 K": 0.121, "200 K": 0.123, "250 K": 0.125, "300 K": 0.125, "400 K": 0.126, "500 K": 0.126, "600 K": 0.127}, "notes_on_the_results": {"cautions": ["In this cell, some interpolated modes away from Γ are imaginary, and are left out."]}}, "dielectric_response": {"method": "Perturbation theory in r²SCAN+rVV10 by our DFT code, on one shifted k-point, with the ions' part from the harmonic modes at Γ. One soft mode can dominate that part in a cell.", "known_error": "These weren't checked against measurements, and defect levels in a quenched cell's gap can inflate them. In 99 chalcogenide cells the electronic constant was a median 6% above that of a method in VASP, and the static one 9%.", "electronic_dielectric_constant": 5.29, "static_dielectric_constant": 6.27, "mean_born_charges_e": {"Ge": 2.39, "S": -0.25, "Se": 0.0}}, "run_times": ["r²SCAN+rVV10 relaxation, perturbation theory with a field and Allen–Feldman sums in our DFT code (100 atoms): 754 s on 16 vCPUs (AMD EPYC)."]}